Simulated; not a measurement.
{"formula": "YbAu3Ga7", "space_group": "R-3c", "property": "orbital make-up of the electronic states", "method": {"name": "r²SCAN, with Löwdin's projections of the states", "program": "our DFT code", "known_error": "In our tests on 61 crystals, our DFT code and VASP agreed within 0.05 eV on a centre and 1 point on a share nine times in ten, but another choice of orbitals often changes a share by 10 to 60% of itself, and typically moves a centre by 0.1 eV, or by 0.3 for an early metal's d and 0.7 for a metal's p."}, "notes": ["Our DFT code projects the states on free atoms' orbitals, made orthogonal by Löwdin's method, and our own script averages over energy, so counts and shares are approximate.", "A shell's centre is the mean energy of the middle 80% of its filled states, over all its element's atoms, and its marks are the means around their 10% and 90% points. Its count includes its share of the bonds, so a formally empty shell has one too.", "Energies are from the Fermi level, and states are counted down to −12 eV, or −17 for Yb 5d, Ga 4s and Ga 4p. A shell may have gaps between its marks, so its centre is a mean and needn't be a level. Weight in a distant band can pull a mark far out, and the centre too.", "Densities of states are of both spins, and are converged to about 5%, except beside narrow peaks and in dips. Those at the Fermi level are averaged over about 0.1 eV, so beside a steep edge they take in its tail.", "The rest of the states lies in shells that aren't named, such as most elements' outer s, or in no orbital, as between the atoms. Most metals' empty p shells aren't projected on, so their neighbours' counts and shares take in part of that weight.", "The d shell of Yb is wide enough to take in part of the neighbours' states, so its weight in the filled states and at the Fermi level can be too high.", "These states are calculated without spin–orbit coupling, which would split Au 5d and Yb 4f.", "The remaining notes are on the crystal's structure and ground state.", "r²SCAN binds trivalent Yb too weakly, by about 0.6 eV for each Yb atom beyond its usual error, and divalent YbCl₂ by 0.4, in our tests against measurement. It also puts Yb's filled 4f levels too high, which narrows the gap of a compound of divalent Yb or closes it."], "caution": "The crystal's structure or ground state is in some doubt; see the notes after the results.", "values": {"filled_shells": {"Yb 5d": {"electrons_per_atom": 2.0, "centre_eV": -3.81, "lower_mark_eV": -8.8, "upper_mark_eV": -0.4}, "Yb 4f": {"electrons_per_atom": 13.7, "centre_eV": -0.29, "lower_mark_eV": -0.4, "upper_mark_eV": -0.2}, "Au 5d": {"electrons_per_atom": 9.4, "centre_eV": -5.65, "lower_mark_eV": -6.9, "upper_mark_eV": -4.2}, "Ga 4s": {"electrons_per_atom": 1.1, "centre_eV": -6.23, "lower_mark_eV": -10.1, "upper_mark_eV": -1.5}, "Ga 4p": {"electrons_per_atom": 2.1, "centre_eV": -3.83, "lower_mark_eV": -8.7, "upper_mark_eV": -0.6}}, "states_at_the_fermi_level_per_eV_per_atom": 0.47, "mean_states_per_eV_per_atom_in_ranges_from_the_fermi_level": {"−1.5 to 0 eV": 1.22, "−0.3 to 0 eV": 2.73, "0 to 0.3 eV": 0.32, "0 to 1.5 eV": 0.25}, "shares_at_the_fermi_level_percent": {"Ga 4p": 43, "Yb 4f": 30, "Yb 5d": 9, "Ga 4s": 9, "Au 5d": 4, "the rest": 5}, "states_at_the_fermi_level_per_eV_per_atom_of_its_element": {"Yb 5d": 0.48, "Yb 4f": 1.53, "Au 5d": 0.074, "Ga 4s": 0.063, "Ga 4p": 0.31}}, "structure": {"cell": {"a": 8.179, "c": 20.815}, "sites": [["Yb", "6b", 0, 0, 0], ["Au", "18e", 0.3175, 0, 0.25], ["Ga", "6a", 0, 0, 0.25], ["Ga", "36f", 0.0123, 0.2048, 0.1345]], "relaxed_in": "r²SCAN", "starting_structure": "a measured one from the Crystallography Open Database"}, "ground_state": {"method": "r²SCAN", "program": "our DFT code", "energy_above_hull_meV_per_atom": 8, "magnetic_order": "none"}, "notes_on_the_results": {"notes": ["Within 1.5 eV of the Fermi level the density of states, per eV and atom and averaged over about 0.1 eV, is highest (5.97) at −0.30 eV. It stays above half of that from −0.38 to −0.18 eV. Within 1.5 eV of the Fermi level it is lowest (0.10) at +0.60 eV.", "The remaining notes are on the crystal's structure and ground state.", "Spin–orbit coupling takes the ground state's density of states at the Fermi level from 0.47 to 0.88 per eV per atom. So large a change may come from a sharp peak, and is then unreliable."]}, "run_times": {"this_property": ["Our DFT code, r²SCAN single point with density of states (22 atoms, 6×6×6 k-mesh, 10×10×10 k-mesh for the density of states): 93 s on 16 vCPUs (AMD EPYC)."]}}